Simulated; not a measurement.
{"formula": "Ag8SiTe6", "space_group": "Pmn2_1", "property": "electric field gradients and quadrupole couplings", "method": {"name": "r²SCAN+rVV10", "program": "dft", "known_error": "In our tests on 74 crystals, 83 quadrupole couplings of various elements lay typically 10% from the measured ones, and within 25% four times in five, though small ones can be far off."}, "notes": ["The gradients are for atoms at rest. Vzz is the tensor's principal value of largest size. A site's number counts its element's sites in the structure's order.", "Spin–orbit coupling is left out, which can move the gradients at and beside Te. In our tests it moved some heavy elements' by next to nothing, and Bi's in Bi₂Se₃ by over half.", "The remaining notes are on the crystal's structure and ground state.", "r²SCAN+rVV10 puts Cu's and Ag's filled d levels too high, so such a compound's gap is typically 0.6 to 1.1 eV too narrow, and can close.", "With spin–orbit coupling a gap in r²SCAN+rVV10 is usually too narrow, so it needn't be nearer the real one than the gap without."], "caution": "Some of these results are doubtful; see the notes after them.", "values": {"sites": {"Ag1": {"Vzz_1e21_V_per_m2": -5.81, "asymmetry": 0.57, "Vzz_axis": "towards a neighbouring Te"}, "Ag2": {"Vzz_1e21_V_per_m2": -8.93, "asymmetry": 0.9, "Vzz_axis": "towards a neighbouring Te"}, "Ag3": {"Vzz_1e21_V_per_m2": 8.46, "asymmetry": 0.94, "Vzz_axis": "at 82° to its shortest bond (to Te)"}, "Ag4": {"Vzz_1e21_V_per_m2": 8.78, "asymmetry": 0.37, "Vzz_axis": "at 87° to its shortest bond (to Te)"}, "Ag5": {"Vzz_1e21_V_per_m2": 5.7, "asymmetry": 0.92, "Vzz_axis": "at 89° to its shortest bond (to Te)"}, "Si": {"Vzz_1e21_V_per_m2": 0.41, "asymmetry": 0.88}, "Te1": {"Vzz_1e21_V_per_m2": 31.6, "asymmetry": 0.03}, "Te2": {"Vzz_1e21_V_per_m2": 11.3, "asymmetry": 0.37}, "Te3": {"Vzz_1e21_V_per_m2": 31.3, "asymmetry": 0.15}, "Te4": {"Vzz_1e21_V_per_m2": 11.5, "asymmetry": 0.37}, "Te5": {"Vzz_1e21_V_per_m2": 31.1, "asymmetry": 0.19}}}, "structure": {"cell": {"a": 8.19, "b": 8.091, "c": 11.603}, "sites": [["Ag", "2a", 0, 0.0925, 0], ["Ag", "2a", 0, 0.2219, 0.4176], ["Ag", "4b", 0.1805, 0.6509, 0.1275], ["Ag", "4b", 0.1878, 0.0189, 0.2126], ["Ag", "4b", 0.2118, 0.6033, 0.8014], ["Si", "2a", 0, 0.7467, 0.4736], ["Te", "2a", 0, -0.0031, 0.5978], ["Te", "2a", 0, 0.308, 0.1865], ["Te", "2a", 0, 0.4904, 0.5931], ["Te", "2a", 0, 0.7663, 0.9461], ["Te", "4b", 0.2447, 0.2508, 0.8559]], "relaxed_in": "r²SCAN+rVV10", "starting_structure": "a calculated one from the Alexandria database"}, "ground_state": {"method": "r²SCAN+rVV10", "program": "dft", "energy_above_hull_meV_per_atom": 0, "magnetic_order": "none"}, "notes_on_the_results": {"notes": ["By Löwdin's projections, Ag2's d orbitals hold 9.90 electrons, and dxy + dx²−y² − (dxz + dyz)/2 − dz² is +0.05, with z along the axis of Vzz; Ag3's d orbitals hold 9.90 electrons, and dxy + dx²−y² − (dxz + dyz)/2 − dz² is −0.01, with z along the axis of Vzz; Ag4's d orbitals hold 9.90 electrons, and dxy + dx²−y² − (dxz + dyz)/2 − dz² is −0.02, with z along the axis of Vzz. These counts move charge from anions to cations, so they compare only between sites with like neighbours, and to about 0.03 electron. A positive imbalance makes Vzz more positive, but uneven p orbitals, which aren't counted, often outweigh it.", "Where the asymmetry is near 1, Vzz's sign and axis say little.", "The remaining notes are on the crystal's structure and ground state.", "Learned potentials relaxed some other structures of this formula and put them higher, and DFT didn't calculate them, so one may still be lower.", "The ground state's band edges weren't searched for again with spin–orbit coupling, so its gap with that may be too wide."]}, "run_times": {"this_property": ["r²SCAN+rVV10 single point with electric field gradients (30 atoms, 72 k-points): 96 s on 16 vCPUs (Intel Xeon).", "r²SCAN+rVV10 single point (30 atoms, 72 k-points): 2.5 min on 16 vCPUs (Intel Xeon).", "Together these used 65 vCPU-minutes."]}}